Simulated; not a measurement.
{"formula": "C9H11FN2O5", "space_group": "P2_1", "property": "electric field gradients and quadrupole couplings", "method": {"name": "r²SCAN+rVV10", "program": "dft", "known_error": "In our tests on 74 crystals, 83 quadrupole couplings of various elements lay typically 10% from the measured ones, and within 25% four times in five, though small ones can be far off."}, "notes": ["The gradients are for atoms at rest. Vzz is the tensor's principal value of largest size. A coupling is the size of eQVzz/h, for the isotope's tabulated quadrupole moment Q (Stone, IAEA, INDC(NDS)-0833, 2021). A site's number counts its element's sites in the structure's order.", "Our tests had no ²H, and no ¹⁴N in a molecule. Where water or a CH₃, NH₃ or NH₄ group turns, a measured coupling is an average, and can be far smaller.", "The remaining notes are on the crystal's structure and ground state.", "In a crystal of molecules, the gap in r²SCAN+rVV10 was typically 35 to 45% narrower than by G₀W₀ in our tests."], "caution": "Some of these results are doubtful; see the notes after them.", "structure": {"cell": {"a": 6.193, "b": 7.239, "c": 10.771, "beta": 93.34}, "sites": [["C", "2a", 0.047, 0, 0.1499], ["C", "2a", 0.0802, 0.6698, 0.1433], ["C", "2a", 0.2082, 0.4273, 0.5659], ["C", "2a", 0.2255, 0.2423, 0.6321], ["C", "2a", 0.2231, 0.027, 0.0843], ["C", "2a", 0.2415, 0.3034, 0.7687], ["C", "2a", 0.3167, 0.7489, 0.6447], ["C", "2a", 0.3313, 0.8714, 0.0369], ["C", "2a", 0.3635, 0.5447, 0.6457], ["H", "2a", 0.0466, 0.6136, 0.8172], ["H", "2a", 0.0874, 0.1519, 0.6099], ["H", "2a", 0.16, 0.7801, 0.6817], ["H", "2a", 0.2443, 0.4204, 0.468], ["H", "2a", 0.2809, 0.164, 0.0649], ["H", "2a", 0.314, 0.7968, 0.5485], ["H", "2a", 0.329, 0.2011, 0.8269], ["H", "2a", 0.3406, 0.5856, 0.0479], ["H", "2a", 0.4535, 0.0548, 0.6511], ["H", "2a", 0.4715, 0.8362, 0.8009], ["H", "2a", 0.472, 0.0222, 0.3828], ["O", "2a", 0.0216, 0.5154, 0.1724], ["O", "2a", 0.3508, 0.4719, 0.7712], ["O", "2a", 0.4243, 0.1675, 0.6008], ["O", "2a", 0.4854, 0.8482, 0.7114], ["O", "2a", 0.4853, 0.8788, 0.9671], ["N", "2a", 0.0284, 0.3285, 0.824], ["N", "2a", 0.2563, 0.7012, 0.0733], ["F", "2a", -0.0043, 0.4935, 0.5737]], "relaxed_in": "r²SCAN+rVV10", "starting_structure": "a measured one from the Crystallography Open Database"}, "values": {"sites": {"C1": {"Vzz_1e21_V_per_m2": -3.79, "asymmetry": 0.64}, "C2": {"Vzz_1e21_V_per_m2": 1.92, "asymmetry": 0.99}, "C3": {"Vzz_1e21_V_per_m2": 5.59, "asymmetry": 0.14}, "C4": {"Vzz_1e21_V_per_m2": 2.78, "asymmetry": 0.5}, "C5": {"Vzz_1e21_V_per_m2": 1.25, "asymmetry": 0.84}, "C6": {"Vzz_1e21_V_per_m2": -3.66, "asymmetry": 0.84}, "C7": {"Vzz_1e21_V_per_m2": 3.92, "asymmetry": 0.34}, "C8": {"Vzz_1e21_V_per_m2": 3.34, "asymmetry": 0.93}, "C9": {"Vzz_1e21_V_per_m2": 4.5, "asymmetry": 0.18}, "H1": {"Vzz_1e21_V_per_m2": 2.87, "asymmetry": 0.06, "isotope": "2H", "quadrupole_coupling_size_MHz": 0.199, "highest_NQR_line_MHz": 0.152}, "H2": {"Vzz_1e21_V_per_m2": 2.66, "asymmetry": 0.06, "isotope": "2H", "quadrupole_coupling_size_MHz": 0.184, "highest_NQR_line_MHz": 0.141}, "H3": {"Vzz_1e21_V_per_m2": 2.64, "asymmetry": 0.05, "isotope": "2H", "quadrupole_coupling_size_MHz": 0.182, "highest_NQR_line_MHz": 0.139}, "H4": {"Vzz_1e21_V_per_m2": 2.63, "asymmetry": 0.09, "isotope": "2H", "quadrupole_coupling_size_MHz": 0.182, "highest_NQR_line_MHz": 0.14}, "H5": {"Vzz_1e21_V_per_m2": 2.81, "asymmetry": 0.08, "isotope": "2H", "quadrupole_coupling_size_MHz": 0.194, "highest_NQR_line_MHz": 0.15}, "H6": {"Vzz_1e21_V_per_m2": 2.65, "asymmetry": 0.1, "isotope": "2H", "quadrupole_coupling_size_MHz": 0.183, "highest_NQR_line_MHz": 0.142}, "H7": {"Vzz_1e21_V_per_m2": 2.59, "asymmetry": 0.05, "isotope": "2H", "quadrupole_coupling_size_MHz": 0.179, "highest_NQR_line_MHz": 0.136}, "H8": {"Vzz_1e21_V_per_m2": 2.74, "asymmetry": 0.18, "isotope": "2H", "quadrupole_coupling_size_MHz": 0.189, "highest_NQR_line_MHz": 0.15}, "H9": {"Vzz_1e21_V_per_m2": 2.94, "asymmetry": 0.16, "isotope": "2H", "quadrupole_coupling_size_MHz": 0.203, "highest_NQR_line_MHz": 0.16}, "H10": {"Vzz_1e21_V_per_m2": 3.55, "asymmetry": 0.15, "isotope": "2H", "quadrupole_coupling_size_MHz": 0.245, "highest_NQR_line_MHz": 0.193}, "H11": {"Vzz_1e21_V_per_m2": 2.62, "asymmetry": 0.04, "isotope": "2H", "quadrupole_coupling_size_MHz": 0.181, "highest_NQR_line_MHz": 0.138}, "O1": {"Vzz_1e21_V_per_m2": -13.7, "asymmetry": 0.45, "isotope": "17O", "quadrupole_coupling_size_MHz": 8.46, "highest_NQR_line_MHz": 2.45}, "O2": {"Vzz_1e21_V_per_m2": 18.4, "asymmetry": 0.94, "isotope": "17O", "quadrupole_coupling_size_MHz": 11.4, "highest_NQR_line_MHz": 3.04}, "O3": {"Vzz_1e21_V_per_m2": 16.6, "asymmetry": 0.93, "isotope": "17O", "quadrupole_coupling_size_MHz": 10.3, "highest_NQR_line_MHz": 2.75}, "O4": {"Vzz_1e21_V_per_m2": -16.0, "asymmetry": 0.95, "isotope": "17O", "quadrupole_coupling_size_MHz": 9.93, "highest_NQR_line_MHz": 2.65}, "O5": {"Vzz_1e21_V_per_m2": -13.6, "asymmetry": 0.6, "isotope": "17O", "quadrupole_coupling_size_MHz": 8.43, "highest_NQR_line_MHz": 2.38}, "N1": {"Vzz_1e21_V_per_m2": -6.9, "asymmetry": 0.02, "Vzz_axis": "at 88° to its shortest bond (to C)", "isotope": "14N", "quadrupole_coupling_size_MHz": 3.41, "highest_NQR_line_MHz": 2.58}, "N2": {"Vzz_1e21_V_per_m2": -5.8, "asymmetry": 0.46, "Vzz_axis": "at 90° to the line to its nearest atom, an H", "isotope": "14N", "quadrupole_coupling_size_MHz": 2.87, "highest_NQR_line_MHz": 2.48}, "F": {"Vzz_1e21_V_per_m2": 28.0, "asymmetry": 0.0}}}, "ground_state": {"method": "r²SCAN+rVV10", "program": "dft", "energy_above_hull_meV_per_atom": 245, "magnetic_order": "none"}, "notes_on_the_results": {"notes": ["By Löwdin's projections, N1's p orbital along the axis of Vzz holds 1.53 electrons, and the two across it 1.19 each on average; N2's p orbital along the axis of Vzz holds 1.55 electrons, and the two across it 1.25 each on average. These counts move charge from anions to cations, so they compare only between sites with like neighbours, and to about 0.03 electron. In our tests such counts followed large changes of a gradient, but not always those of about 10%.", "Where the asymmetry is near 1, Vzz's sign and axis say little."]}, "run_times": {"this_property": ["r²SCAN+rVV10 single point with electric field gradients (56 atoms, 80 k-points): 26 s on 16 vCPUs (Intel Xeon).", "r²SCAN+rVV10 single point (56 atoms, 80 k-points): 20 s on 16 vCPUs (AMD EPYC).", "Together these used 12 vCPU-minutes."]}}